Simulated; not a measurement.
{"formula": "SrAu6Al", "space_group": "R-3m", "property": "Bader charges", "method": {"name": "r²SCAN, with Bader's analysis of the density", "program": "our DFT code", "known_error": "In our tests on over 100 crystals, our DFT code's and VASP's mean charges of an element differed by 0.01 e in the median, and by about 0.3 e at most, in perchlorates, where our DFT code's match a calculation with all the electrons."}, "notes": ["A Bader charge is not an oxidation state: in a salt it's usually smaller, and in an alloy it also counts how the atoms share the space.", "Our own script averages the atoms' charges, and gives any maximum of the density on a bond between two like atoms of a non-metal or metalloid to those atoms.", "Electrons between the atoms, as in an electride, count as an atom's unless the density has a maximum there.", "The values leave out spin–orbit coupling."], "structure": {"cell": {"a": 6.917, "c": 12.657}, "sites": [["Sr", "3a", 0, 0, 0], ["Au", "18h", 0.1327, 0.8673, 0.2285], ["Al", "3b", 0, 0, 0.5]], "relaxed_in": "r²SCAN", "starting_structure": "a calculated one from the Alexandria database"}, "values": {"mean_charges_e": {"Sr": 1.54, "Au": -0.6, "Al": 2.06}, "mean_basin_volumes_Å3": {"Sr": 19.5, "Au": 24.8, "Al": 6.5}}, "ground_state": {"method": "r²SCAN", "program": "our DFT code", "energy_above_hull_meV_per_atom": 62, "magnetic_order": "none"}, "run_times": {"this_property": ["Our DFT code, r²SCAN single point with Bader charges (8 atoms, 676 k-points): 44 s on 4 vCPUs (Intel Xeon)."]}}